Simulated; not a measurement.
{"formula": "VPt2Zn", "space_group": "P4/mmm", "property": "electric field gradients and quadrupole couplings", "method": {"name": "r²SCAN", "program": "dft", "known_error": "These runs use the DFT code's usual PAW data, as the ground state did."}, "notes": ["The gradients are for atoms at rest. Vzz is the tensor's principal value of largest size. A coupling is the size of eQVzz/h, for the isotope's tabulated quadrupole moment Q (Stone, IAEA, INDC(NDS)-0833, 2021).", "Spin–orbit coupling is left out, which can move the gradients at and beside Pt. In our tests it moved some heavy elements' by next to nothing, and Bi's in Bi₂Se₃ by over half.", "We haven't compared a gradient at Pt with measurement, so the known error doesn't cover it.", "The gradients are those of the magnetic state, whose order, uneven filling of the orbitals or slight distortion can give a site a gradient or an asymmetry that the structure's symmetry forbids. Where it makes a site's atoms differ, the largest is given. An NQR line leaves out the hyperfine field of that order, which would split it."], "caution": "Some of these results are doubtful; see the notes after them.", "values": {"sites": {"V": {"Vzz_1e21_V_per_m2": 3.68, "asymmetry": 0.05, "isotope": "51V", "quadrupole_coupling_size_MHz": 4.63, "highest_NQR_line_MHz": 0.991}, "Pt": {"Vzz_1e21_V_per_m2": 10.3, "asymmetry": 0.51, "Vzz_axis": "along c"}, "Zn": {"Vzz_1e21_V_per_m2": -0.75, "asymmetry": 0.55, "isotope": "67Zn", "quadrupole_coupling_size_MHz": 2.23, "highest_NQR_line_MHz": 0.634}}}, "structure": {"cell": {"a": 2.793, "c": 7.332}, "sites": [["V", "1a", 0, 0, 0], ["Pt", "2h", 0.5, 0.5, 0.2513], ["Zn", "1b", 0, 0, 0.5]], "relaxed_in": "r²SCAN", "starting_structure": "a calculated one from the Alexandria database"}, "ground_state": {"method": "r²SCAN", "program": "dft", "energy_above_hull_meV_per_atom": 0, "magnetic_order": "antiferromagnetic"}, "notes_on_the_results": {"notes": ["By Löwdin's projections in the DFT code, Pt's d orbitals hold 9.08 electrons, and dxy + dx²−y² − (dxz + dyz)/2 − dz² is −0.07, with z along the axis of Vzz. These counts move charge from anions to cations, so they compare only between sites with like neighbours, and to about 0.03 electron. A positive imbalance makes Vzz more positive, but uneven p orbitals, which aren't counted, often outweigh it.", "The gradient at Pt is what is left of large parts that cancel.", "At V and Zn, a coarser mesh of k-points may change the gradient by up to a quarter, or by 0.04 × 10²¹ V/m² where it is small.", "The remaining notes are on the crystal's structure and ground state.", "Only some starts reach its moments, and DFT often gives such a metal moments that the real one lacks, so this one's may not be real.", "In its magnetic order, a distortion strains the crystal by up to 0.4%, which is averaged out in the structure that is given."]}, "run_times": {"this_property": ["r²SCAN single point with electric field gradients (8 atoms, 3,360 k-points, spin-polarised): 63 s on 16 vCPUs (Intel Xeon).", "r²SCAN single point with electric field gradients on a coarser k-mesh as a check (8 atoms, 1,728 k-points, spin-polarised): 2.4 min on 16 vCPUs (Intel Xeon).", "r²SCAN single point (8 atoms, 1,944 k-points, spin-polarised): 86 s on 16 vCPUs (AMD EPYC).", "Together these used 78 vCPU-minutes."]}}